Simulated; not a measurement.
{"formula": "BaYAgSe3", "space_group": "Cmcm", "property": "relaxed structure and formation energy", "method": {"name": "r²SCAN+rVV10", "program": "dft", "known_error": "On compounds with a large volume per atom in our tests, it missed measured formation enthalpies by 0.06 eV per atom and volumes by 1.7% on average. Its competing phases and elements may have used one too. Put on one zero, their energies agreed within 0.13 meV per atom in nine of ten, but about one magnetic run in fifty ended in another state."}, "notes": ["A learned potential took the relaxation's first steps, and DFT finished it. No distortion of lower symmetry was looked for, except any that an order of spins or orbitals brings, so the crystal may be unstable against one.", "The hull is built from a list of measured and predicted phases of these elements, in the same method. Most of those were relaxed by a learned potential and then loosely by DFT, which in a few left the potential's cell as it was.", "In our tests the cohesive energies of 22 transition metals missed by 0.4 eV per atom on average, and a compound carries its elements' errors in proportion.", "A label such as Se1 counts that element's sites, in the structure's order.", "Our list of phases has no other structure of this formula, so none was compared.", "r²SCAN+rVV10 puts Cu's and Ag's filled d levels too high, so such a compound's gap is typically 0.6 to 1.1 eV too narrow, and can close."], "structure": {"cell": {"a": 4.253, "b": 14.098, "c": 10.678}, "sites": [["Ag", "4c", 0, 0.4682, 0.25], ["Ba", "4c", 0, 0.7503, 0.25], ["Y", "4a", 0, 0, 0], ["Se", "4c", 0, 0.0787, 0.25], ["Se", "8f", 0, 0.3629, 0.0494]], "relaxed_in": "r²SCAN+rVV10", "before_relaxation": {"source": "a measured one from the Crystallography Open Database", "space_group": "Cmcm", "cell": {"a": 4.239, "b": 14.03, "c": 10.636}, "sites": [["Ag", "4c", 0, 0.4684, 0.25], ["Ba", "4c", 0, 0.7503, 0.25], ["Y", "4a", 0, 0, 0], ["Se", "4c", 0, 0.0787, 0.25], ["Se", "8f", 0, 0.3628, 0.0491]]}}, "values": {"formation_energy_eV_per_atom": -1.816, "energy_above_hull_meV_per_atom": 0, "cohesive_energy_eV_per_atom": 4.79, "band_gap_eV": 1.61, "gap_is_direct": false, "least_direct_gap_eV": 1.92, "density_g_per_cm3": 5.92, "volume_Å3_per_atom": 26.68, "magnetic_order": "none", "dimensions_of_bonding": 3, "is_polar": false, "nearest_neighbours_Å": {"Ag–Se": 2.61, "Y–Se": 2.89, "Ba–Se": 3.22}, "neighbours": {"Ag": "4 Se (2 at 2.61 and 2 at 2.64 Å) and 4 Y at 3.44 Å [AgSe₄ tetrahedron]", "Ba": "8 Se (2 at 3.22, 4 at 3.41 and 2 at 3.57 Å)", "Y": "6 Se (2 at 2.89 and 4 at 2.92 Å) and 4 Ag at 3.44 Å [YSe₆ octahedron, angles 85 to 95°]", "Se1": "2 Ag at 2.64 Å, 2 Y at 2.89 Å and 2 Ba at 3.22 Å", "Se2": "1 Ag at 2.61 Å, 2 Y at 2.92 Å and 3 Ba (2 at 3.41 and 1 at 3.57 Å)"}, "shortest_distances_of_other_pairs_Å": {"Ag–Ba": 3.74}, "lowest_mixture_of_other_formulas": [{"formula": "BaY2Se4", "space_group": "Pnma", "share_of_atoms": 0.467, "formation_energy_eV_per_atom": -2.323, "structure_is_from": "the Materials Project"}, {"formula": "Ba2YAg5Se6", "space_group": "C2/m", "share_of_atoms": 0.467, "formation_energy_eV_per_atom": -1.18, "structure_is_by_analogy": true}, {"formula": "BaSe", "space_group": "Fm-3m", "share_of_atoms": 0.067, "formation_energy_eV_per_atom": -2.395, "structure_is_from": "the Materials Project"}], "energy_above_that_mixture_meV_per_atom": -22}, "measured": ["Measured at an unlisted temperature: a = 4.239 Å, b = 14.030 Å and c = 10.636 Å (Wu et al., Journal of Solid State Chemistry, 1994; COD 1509225). The relaxed volume is 1.2% larger. In the measured cell, the relaxed fractional coordinates put every atom within 0.01 Å of its measured place.", "Measured: volume 26.36 Å³/atom (diffraction)."], "notes_on_the_results": {"notes": ["Through its 4 Se, Ag shares edges with 3 Ba and 4 Y, and corners with 2 Ag (Ag–Se–Ag 108°) and 4 Ba. Through its 8 Se, Ba shares faces with 2 Ba, edges with 3 Ag, 4 Ba and 6 Y, and corners with 4 Ag and 4 Y. Through its 6 Se, Y shares edges with 4 Ag, 6 Ba and 2 Y, and corners with 4 Ba and 2 Y (Y–Se–Y 135°).", "The formation energy is relative to fcc Ag, bcc Ba, hcp Y (ferromagnetic in r²SCAN+rVV10, unlike the real metal; the moments lower that metal by about 40 meV per Y atom) and trigonal Se.", "The relaxed crystal is itself among the listed phases, one from the Materials Project, and the Materials Project or the COD lists a sample in its space group.", "No moments survive from a start with parallel spins.", "The band gap is indirect, from Γ to the zone-boundary point k = (0, 1, 0). The least direct gap lies at the zone-boundary point k = (0, 1, 0). Here k is in the reciprocal axes of the conventional cell."]}, "run_times": {"relaxation_and_ground_state": ["r²SCAN+rVV10 single point, 2 runs (12 atoms): 17 s (144 k-points) and 19 s (48 k-points, spin-polarised) on 4 vCPUs (AMD EPYC).", "r²SCAN+rVV10 relaxation (12 atoms, 48 k-points, 5 steps): 11 s on 16 vCPUs (AMD EPYC).", "r²SCAN+rVV10 single point with band energies (12 atoms, 48 k-points, bands at 52 k-points): 9 s on 16 vCPUs (AMD EPYC).", "r²SCAN+rVV10 single point with band energies (12 atoms, 48 k-points, bands at 8 k-points): 10 s on 4 vCPUs (AMD EPYC).", "Together these used 8.4 vCPU-minutes."]}}